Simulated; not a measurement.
{"formula": "V4Al3", "space_group": "I4/mmm", "property": "orbital make-up of the electronic states", "method": {"name": "r²SCAN, with Löwdin's projections of the states", "program": "our DFT code", "known_error": "In our tests on 61 crystals, our DFT code and VASP agreed within 0.05 eV on a centre and 1 point on a share nine times in ten, but another choice of orbitals often changes a share by 10 to 60% of itself, and typically moves a centre by 0.1 eV, or by 0.3 for an early metal's d and 0.7 for a metal's p."}, "notes": ["Our DFT code projects the states on free atoms' orbitals, made orthogonal by Löwdin's method, and our own script averages over energy, so counts and shares are approximate.", "A shell's centre is the mean energy of the middle 80% of its filled states, over all its element's atoms, and its marks are the means around their 10% and 90% points. Its count includes its share of the bonds, so a formally empty shell has one too.", "Energies are from the Fermi level, and states are counted down to −17 eV. A shell may have gaps between its marks, so its centre is a mean and needn't be a level. Weight in a distant band can pull a mark far out, and the centre too.", "Densities of states are of both spins, and are converged to about 5%, except beside narrow peaks and in dips. Those at the Fermi level are averaged over about 0.1 eV, so beside a steep edge they take in its tail.", "The rest of the states lies in shells that aren't named, such as most elements' outer s, or in no orbital, as between the atoms. Most metals' empty p shells aren't projected on, so their neighbours' counts and shares take in part of that weight."], "values": {"filled_shells": {"V 3d": {"electrons_per_atom": 4.0, "centre_eV": -1.33, "lower_mark_eV": -3.2, "upper_mark_eV": -0.3}, "Al 3p": {"electrons_per_atom": 2.3, "centre_eV": -3.15, "lower_mark_eV": -6.9, "upper_mark_eV": -0.7}}, "states_at_the_fermi_level_per_eV_per_atom": 0.5, "mean_states_per_eV_per_atom_in_ranges_from_the_fermi_level": {"−1.5 to 0 eV": 1.22, "−0.3 to 0 eV": 0.68, "0 to 0.3 eV": 0.42, "0 to 1.5 eV": 0.6}, "shares_at_the_fermi_level_percent": {"V 3d": 86, "Al 3p": 10, "the rest": 4}, "states_at_the_fermi_level_per_eV_per_atom_of_its_element": {"V 3d": 0.75, "Al 3p": 0.12}}, "structure": {"cell": {"a": 3.131, "c": 20.259}, "sites": [["V", "4e", 0, 0, 0.1346], ["V", "4e", 0, 0, 0.4208], ["Al", "2a", 0, 0, 0], ["Al", "4e", 0, 0, 0.2889]], "relaxed_in": "r²SCAN", "starting_structure": "a calculated one from the Alexandria database"}, "ground_state": {"method": "r²SCAN", "program": "our DFT code", "energy_above_hull_meV_per_atom": 93, "magnetic_order": "none"}, "notes_on_the_results": {"notes": ["Within 1.5 eV of the Fermi level the density of states, per eV and atom and averaged over about 0.1 eV, is highest (1.74) at −0.45 eV. It stays above half of that from −1.43 to −0.23 eV. Within 1.5 eV of the Fermi level it is lowest (0.41) at +0.20 eV."]}, "run_times": {"this_property": ["Our DFT code, r²SCAN single point with density of states (7 atoms, 11×11×11 k-mesh, 21×21×21 k-mesh for the density of states): 11 s on 16 vCPUs (AMD EPYC)."]}}